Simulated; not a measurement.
{"formula": "YAg", "space_group": "Pm-3m", "property": "relaxed structure and ground state", "method": {"name": "PBE", "program": "dft", "in_general": "The crystal is relaxed with density functional theory in a plane-wave PAW code, using PBE, a GGA functional, with spin. DFT starts from a learned potential's guess (PET-MAD or PET-OMat) where that lies near the starting structure, and from the starting structure too where the guess goes far. A few collinear magnetic orders are tried wherever a moment survives, and the relaxation keeps the starting symmetry unless such an order lowers it. All this is at 0 K, for perfectly ordered crystals, without zero-point energy, spin–orbit coupling, a Hubbard U or long-range dispersion forces."}, "structure": {"cell": {"a": 3.644}, "sites": [["Y", "1a", 0, 0, 0], ["Ag", "1b", 0.5, 0.5, 0.5]], "relaxed_in": "PBE", "starting_structure": "a measured one from the Crystallography Open Database", "before_relaxation": {"space_group": "Pm-3m", "cell": {"a": 3.61}, "sites": [["Y", "1a", 0, 0, 0], ["Ag", "1b", 0.5, 0.5, 0.5]]}}, "values": {"volume_Å3_per_atom": 24.2, "density_g_per_cm3": 6.75, "formation_energy_eV_per_atom": -0.351, "band_gap_eV": 0.0, "magnetic_order": "none"}, "measured": ["Measured at an unlisted temperature: a = 3.610 Å (IMD special report series 10, 303, 1964; COD 1509564). The relaxed volume is 2.9% larger."], "notes_on_the_results": {"notes": ["Relaxed YAg: space group Pm-3m, 2 atoms in the primitive cell, 24.20 Å³ per atom, 6.75 g/cm³", "Neighbours: Y has 8 Ag at 3.16 Å and 6 Y at 3.64 Å. Ag has 8 Y at 3.16 Å and 6 Ag at 3.64 Å.", "Formation energy: −0.351 eV per atom, from hcp Y (space group P6_3/mmc) and fcc Ag (space group Fm-3m).", "Magnetism: no moments. No lower state came from starting with parallel or opposed spins.", "Band gap (PBE): none, so it is a metal. The density of states at the Fermi level, averaged over about 0.1 eV, is 0.60 per eV per atom."]}, "run_times": {"this_calculation": ["PBE single point, 8 runs: from 1 s (2 atoms, 256 k-points, spin-polarised) to 8 s (4 atoms, 512 k-points, spin-polarised, light settings) on 4 vCPUs, summing to 21 s.", "PBE relaxation, 2 runs (2 atoms, 4 steps): 3 s (2,048 k-points) and 5 s (4,394 k-points) on 4 vCPUs (AMD EPYC).", "PBE single point with band energies (2 atoms, 11×11×11 k-mesh, bands at 176 k-points): 2 s on 4 vCPUs (AMD EPYC).", "Together these used 2.1 vCPU-minutes."]}}